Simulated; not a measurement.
{"formula": "NbRh", "space_group": "P4/mmm", "property": "relaxed structure and formation energy", "method": {"name": "r²SCAN", "program": "dft", "known_error": "On alloys and other crystals with few anions or none in our tests, it missed measured formation enthalpies by 0.05 eV per atom and volumes by 1.5% on average."}, "notes": ["A learned potential took the relaxation's first steps, and DFT finished it. No distortion of lower symmetry was looked for, except any that an order of spins or orbitals brings, so the crystal may be unstable against one.", "The hull is built from a list of measured and predicted phases of these elements, in the same method. Most of those were relaxed by a learned potential and then loosely by DFT, which in a few left the potential's cell as it was.", "In our tests the cohesive energies of 22 transition metals missed by 0.4 eV per atom on average, and a compound carries its elements' errors in proportion.", "The states at the Fermi level are averaged over about 0.1 eV.", "The formation energy is relative to bcc Nb and fcc Rh."], "structure": {"cell": {"a": 2.849, "c": 3.851}, "sites": [["Nb", "1a", 0, 0, 0], ["Rh", "1d", 0.5, 0.5, 0.5]], "relaxed_in": "r²SCAN", "before_relaxation": {"source": "a measured one from the Crystallography Open Database", "space_group": "P4/mmm", "cell": {"a": 2.842, "c": 3.809}, "sites": [["Nb", "1a", 0, 0, 0], ["Rh", "1d", 0.5, 0.5, 0.5]]}}, "values": {"formation_energy_eV_per_atom": -0.452, "energy_above_hull_meV_per_atom": 0, "cohesive_energy_eV_per_atom": 6.39, "band_gap_eV": 0.0, "states_at_fermi_level_per_eV_per_atom": 0.79, "unenhanced_sommerfeld_coefficient_mJ_per_K2_per_mol_of_atoms": 1.86, "density_g_per_cm3": 10.4, "volume_Å3_per_atom": 15.63, "magnetic_order": "none", "dimensions_of_bonding": 3, "is_polar": false, "nearest_neighbours_Å": {"Nb–Rh": 2.79}, "neighbours": {"Nb": "8 Rh at 2.79 Å and 4 Nb at 2.85 Å [cuboctahedron]", "Rh": "8 Nb at 2.79 Å and 4 Rh at 2.85 Å [cuboctahedron]"}, "lowest_mixture_of_other_formulas": [{"formula": "Nb2Rh", "space_group": "P4_2/mnm", "share_of_atoms": 0.6, "formation_energy_eV_per_atom": -0.365, "structure_is_from": "Alexandria"}, {"formula": "NbRh3", "space_group": "P6_3/mmc", "share_of_atoms": 0.4, "formation_energy_eV_per_atom": -0.582, "structure_is_from": "the Materials Project"}], "energy_above_that_mixture_meV_per_atom": 0}, "measured": ["Measured at an unlisted temperature: a = 2.842 Å and c = 3.809 Å (Giessen and Grant, Acta Crystallographica 17, 615, 1964; COD 2310202). The relaxed volume is 1.6% larger.", "Measured: band gap 0 eV (L1_0, a metal, no gap).", "Measured: volume 15.38 Å³/atom (diffraction)."], "notes_on_the_results": {"notes": ["Another structure of this formula, one from the Materials Project in space group Pmma, lies 6 meV per atom above the crystal.", "The relaxed crystal is itself among the listed phases, one from the Materials Project, and the Materials Project or the COD lists a sample in its space group.", "No lower state came from starting with parallel or opposed spins."]}, "run_times": {"relaxation_and_ground_state": ["r²SCAN single point, 10 runs: from 3 s (2 atoms, 1,728 k-points, light settings) to 31 s (4 atoms, 864 k-points, spin-polarised, light settings) on 4 vCPUs (Intel Xeon), summing to 2.6 min.", "r²SCAN relaxation, 2 runs (2 atoms, 6 steps): 46 s (6,760 k-points) and 52 s (2,916 k-points) on 4 vCPUs (Intel Xeon).", "r²SCAN single point with band energies (2 atoms, 1,372 k-points, bands at 531 k-points): 7 s on 4 vCPUs (Intel Xeon).", "Together these used 18 vCPU-minutes."]}}